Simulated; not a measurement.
{"formula": "Ba3Ga3NbSi2O14", "space_group": "P321", "property": "Seebeck coefficient against doping and temperature", "of": {"carriers": "holes"}, "method": {"name": "Boltzmann equation at a constant relaxation time, on r²SCAN's bands with spin–orbit coupling", "program": "The DFT code and BoltzTraP2 26.3.1"}, "notes": ["BoltzTraP2 interpolated the bands from 42 k-points that symmetry leaves distinct, and misses further points near the edges by about 3 meV.", "Each mass is that of one parabolic band with as many holes and the same conductivity or Seebeck coefficient.", "The values without an axis are for grains of all orientations side by side.", "While one sign of carrier conducts, the coefficient depends on how the relaxation time changes with energy, and not on its length. The second set of values has scattering in proportion to the density of states, which in doped crystals missed measurements by more, nearly always falling short, and sometimes had the wrong sign.", "Doping only moves the Fermi level in the static crystal's bands, which is crude at 10²¹ per cm³. Phonon drag and polarons are left out, and whether the crystal can be so doped or so heated isn't calculated.", "The remaining notes are on the crystal's structure and ground state.", "In a wide-gap oxide of Ti, V, Nb, Ta, Mo or W, the gap in r²SCAN is typically 0 to 15% below the measured edge of absorption, by our tests."], "caution": "Some of these results are doubtful; see the notes after them.", "structure": {"cell": {"a": 8.537, "c": 5.2}, "sites": [["Ba", "3e", 0.4305, 0, 0], ["Ga", "3f", 0.7438, 0, 0.5], ["Nb", "1a", 0, 0, 0], ["Si", "2d", "1/3", "2/3", 0.4805], ["O", "2d", "1/3", "2/3", 0.7872], ["O", "6g", 0.1096, 0.8925, 0.7737], ["O", "6g", 0.1758, 0.701, 0.3549]], "relaxed_in": "r²SCAN", "starting_structure": "a calculated one from the Materials Project"}, "values": {"net_doping_per_cm3": [1e+18, 1e+19, 1e+20, 1e+21], "seebeck_coefficient_microvolt_per_K": {"300 K": [709, 511, 313, 121], "600 K": [779, 580, 382, 186], "900 K": [823, 625, 427, 230]}, "seebeck_coefficient_with_scattering_by_density_of_states_microvolt_per_K": {"300 K": [666, 467, 269, 73], "600 K": [740, 541, 343, 145], "900 K": [788, 589, 391, 194]}, "seebeck_coefficient_by_axis_microvolt_per_K": {"a": {"300 K": [729, 531, 334, 148], "600 K": [812, 613, 415, 221], "900 K": [864, 666, 468, 273]}, "c": {"300 K": [704, 506, 308, 113], "600 K": [767, 568, 370, 172], "900 K": [804, 606, 408, 209]}}, "conductivity_over_relaxation_time_1e18_per_ohm_m_s": {"300 K": [0.0051, 0.051, 0.5, 3.9], "600 K": [0.0025, 0.025, 0.24, 2.1], "900 K": [0.0015, 0.015, 0.15, 1.4]}, "conductivity_over_relaxation_time_by_axis_1e18_per_ohm_m_s": {"a": {"300 K": [0.0016, 0.016, 0.16, 1.4], "600 K": [0.00098, 0.0098, 0.097, 0.88], "900 K": [0.00072, 0.0072, 0.071, 0.67]}, "c": {"300 K": [0.012, 0.12, 1.2, 8.9], "600 K": [0.0055, 0.055, 0.54, 4.6], "900 K": [0.0032, 0.032, 0.31, 2.8]}}, "fermi_level_below_the_valence_band_top_eV": {"300 K": [-0.17, -0.11, -0.04, 0.03], "600 K": [-0.39, -0.27, -0.15, -0.03], "900 K": [-0.64, -0.46, -0.28, -0.09]}, "conductivity_mass_in_electron_masses": {"300 K": [5.5, 5.5, 5.7, 7.3], "600 K": [11, 11, 12, 13], "900 K": [18, 18, 19, 21]}, "seebeck_mass_in_electron_masses": {"300 K": [5.3, 5.3, 5.3, 4.6], "600 K": [4.5, 4.5, 4.5, 4.2], "900 K": [4.3, 4.3, 4.3, 4.1]}, "highest_power_factor_over_relaxation_time_1e10_W_per_m_K2_s": {"300 K": 7.0, "600 K": 7.3, "900 K": 7.2}, "doping_at_that_power_factor_per_cm3": {"300 K": 4e+20, "600 K": 9e+20, "900 K": 1e+21}, "seebeck_coefficient_at_that_power_factor_microvolt_per_K": {"300 K": 187, "600 K": 195, "900 K": 230}, "gap_of_these_bands_eV": 4.09}, "ground_state": {"method": "r²SCAN", "program": "dft", "energy_above_hull_meV_per_atom": 0, "magnetic_order": "none"}, "notes_on_the_results": {"notes": ["The holes are so heavy that they may hop rather than move in bands, which the calculation assumes.", "The bands have a gap of 4.09 eV, against a gap of 4.09 eV without spin–orbit coupling.", "Within 0.3 eV of their top, the valence bands have maxima at K (one valley), at a point near k = (0, 0, 0.31) (2 valleys, 0.04 eV lower), at a point near k = (0.35, 0, 0.19) (6 valleys, with one spin, 0.12 eV lower), at a point near k = (0.35, 0, 0.19) (2 valleys, with one spin, 0.13 eV lower) and further off at other points. Here k is in the reciprocal axes of the conventional cell. Valleys with a barrier of under 15 meV between them count as one. Where the coupling parts the spins, a valley that is named for a point may lie beside it.", "The highest power factor is sought among the dopings of 10¹⁷ to 10²¹ per cm³ that give the coefficient the carriers' own sign, and leave the Fermi level within 0.5 eV of the gap. At 900 K it is still rising at one of those limits."], "on_the_method": {"known_error": "In our only tests with gaps over 1 eV in r²SCAN, on three oxides and TiCoSb, whose gaps reach 2.2 eV, it fell short of all 14 measured coefficients, typically by a third."}}, "run_times": {"this_property": ["r²SCAN+SOC single point with band energies, 2 runs (23 atoms, 36 k-points): 42 s (bands at 24 k-points) and 85 s (bands at 46 k-points) on 16 vCPUs (AMD EPYC).", "BoltzTraP2, band interpolation and Boltzmann transport (23 atoms, 32 bands, 42 irreducible k-points): 7 s on 4 vCPUs (AMD EPYC).", "BoltzTraP2, band interpolation and search for valleys (23 atoms, 32 bands, 42 irreducible k-points): 3 s on 4 vCPUs (AMD EPYC).", "Together these used 35 vCPU-minutes."]}}